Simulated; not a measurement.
{"material": "amorphous SiO₂/largely crystalline HfO₂ with an oxide layer of Zr, at 3.6×10¹⁴ cations/cm²", "family": "thinner and thicker dipole layers between amorphous silica and largely crystalline hafnia", "design": {"dopant": "Zr", "codopant": null, "share": 50, "cations": 4}, "added_cations_1e14_per_cm2": {"Zr": 3.63}, "method": "Learned potentials made this structure. NEP89 quenched the two films, and PET-MAD relaxed them, and then, with every mass set to 25 u, melted the middle of the stack at 5000 K, held it at 3200 K for 4.5 ps, cooled it to 1400 K in 9 ps and then to 100 K, and relaxed it. r²SCAN at 500 eV (PAW, Γ point, dipole correction) then relaxed it for up to 12 steps, towards 0.12 eV/Å. Atoms tagged 0 stayed where the potentials put them, and those tagged 2 moved as one body. The undoped stacks' and crystalline oxides' values were calculated beforehand in the DFT code, with the same PAW files. A threshold shift is the vacuum step of a blank, which is the same stack with a layer of HfO₂, less this stack's. The blank's layer has as many cations as this one. What HSE06 adds to the blank is taken from a blank with eight. No cell was tested for whether bonds still join the silica to the hafnia.", "check_against_measurements": "At this dose the method failed its check. With La, Al and Y, mean shifts from the blank were 0.165 V off, where predicting no shift gives 0.166, though the three came out in the measured order. From the stack with no layer, which wasn't the check's zero, they were 0.05 V off. The measured values were interpolated or scaled from other doses, and the other elements and quantities are unchecked at this one. No measured shift was compared for Zr.", "limits": "There is no silicon channel, gate metal or fixed charge, and the layer was put at the interface by hand. The potentials have no explicit long-range electrostatics. PET-MAD's energies favour large dipoles more than r²SCAN's do, so it probably exaggerates differences between layers. The slab's free faces can set its gap. The melt's height is fixed by an assumed volume for each oxide, which the added thickness mostly repeats.", "note": "This is one small glass. Its step scatters from glass to glass by 0.6 to 1.2 V, depending on the layer, so only the mean of many is a prediction. A state's shares are as the DFT code divides it among the atoms, and another division would give other shares.", "zero_of_the_shifts": "The blank only adds HfO₂ to HfO₂, which should shift nothing, yet its vacuum step lies 0.21 ± 0.05 V from that of the stack with no layer, for an unknown cause. So the zero of these shifts is unsure by about that much, and those from the blank were mostly more negative than the measured ones. This layer's mean shift is negative from the blank and positive from the stack with no layer, so the calculation doesn't show which way it moves a threshold.", "threshold_shift_of_all_cells_V": {"mean": -0.005, "standard_error": 0.066, "cells": 126, "mean_from_the_stack_with_no_layer": 0.207}, "r2SCAN": {"vacuum_step_hafnia_less_silica_eV": -0.694, "slab_gap_eV": 4.213, "highest_filled_state_shares": {"O": 0.95, "Si": 0.0, "Hf": 0.05, "Zr": 0.0}, "lowest_empty_state_shares": {"O": 0.34, "Si": 0.03, "Hf": 0.04, "Zr": 0.59}, "threshold_shift_V": -0.495, "largest_force_left_eV_per_angstrom": 0.067, "dopants": {"Zr": {"effective_coordination_number": 4.42, "oxygen_bond_angstrom": 2.013, "share_of_its_oxygens_on_Si": 0.67, "share_of_its_oxygens_on_Hf": 0.4}}, "Si_O_Si_bridges": 39, "oxygens_on_one_Si": 18, "O_O_bonds": 0}, "structure_from_the_learned_potentials": {"cell_angstrom": [10.5, 10.5, 28.0], "elements": "O O Si O O O O O O O Si O O O Si Si O O Si Si O O Si Si O O Si O Si Si O Si Si Si Si Si O Si Si O Si O Si O O O O O Si O O O O O O Si O O O O O O O Si O O Si O O O O O O Hf Hf Hf O O O Hf O O O O O Hf O O O Hf Hf Hf O O O Hf O O O O O Hf O O O O O O O Hf O O O O Hf O Hf O O Hf Hf O O O Hf O O O O O Hf O Hf Hf Hf Hf O Hf O O O Hf O Hf Zr O O O O Zr Zr O O O Zr O", "tags": "101000101101001011110110100000111000111111111010111100001000001000010111221122212111221111121222212112122121221211111212211122222221111211122221111111111111", "positions_angstrom": [[8.514, 8.616, 10.157], [10.096, 2.97, 6.19], [1.274, 9.823, 11.41], [10.276, 7.886, 8.313], [8.275, 9.634, 7.67], [0.673, 5.413, 7.432], [8.23, 4.304, 10.688], [6.567, 9.819, 5.525], [1.65, 6.277, 9.736], [9.759, 1.51, 13.949], [7.968, 6.648, 6.539], [2.764, 9.236, 11.655], [10.433, 0.871, 7.735], [6.603, 4.826, 8.531], [7.73, 7.546, 13.866], [10.237, 1.318, 6.18], [9.013, 3.832, 14.792], [2.205, 9.28, 17.073], [9.164, 2.311, 15.247], [1.891, 5.13, 10.854], [8.426, 7.992, 5.683], [3.509, 0.928, 10.553], [5.96, 4.827, 16.163], [3.906, 7.888, 8.089], [2.509, 5.772, 12.193], [9.047, 0.356, 5.556], [1.273, 0.52, 8.566], [5.052, 3.951, 6.71], [8.095, 9.594, 6.057], [8.754, 8.41, 8.622], [6.6, 2.411, 10.22], [3.974, 9.827, 10.688], [3.119, 2.338, 9.805], [2.573, 0.771, 6.026], [4.541, 2.48, 7.16], [5.128, 10.182, 6.19], [5.467, 9.973, 11.237], [0.286, 1.934, 12.754], [8.956, 9.212, 11.576], [8.741, 7.673, 15.088], [6.715, 4.023, 9.966], [6.183, 7.701, 14.259], [2.729, 2.806, 14.56], [2.816, 3.775, 10.52], [3.016, 4.356, 15.009], [2.347, 10.496, 7.461], [6.938, 2.558, 13.01], [4.578, 6.407, 7.94], [9.728, 3.713, 10.305], [0.32, 4.698, 10.929], [5.851, 4.778, 11.151], [10.011, 2.483, 11.396], [7.896, 7.128, 8.108], [5.435, 1.147, 6.872], [3.135, 2.264, 6.364], [9.962, 4.317, 7.152], [8.512, 0.258, 11.544], [4.354, 2.448, 8.767], [2.32, 7.533, 7.85], [6.473, 6.124, 6.182], [8.878, 5.3, 6.429], [1.109, 0.936, 5.345], [4.018, 8.746, 9.477], [0.96, 6.769, 8.326], [9.624, 3.639, 8.599], [4.681, 8.892, 7.075], [5.628, 5.337, 7.333], [1.706, 1.994, 9.099], [3.78, 10.468, 5.266], [0.025, 8.895, 11.865], [1.405, 2.824, 13.593], [1.048, 10.031, 9.804], [5.688, 5.692, 20.723], [6.943, 2.19, 22.305], [0.732, 5.74, 18.64], [6.024, 2.454, 18.7], [8.411, 5.694, 20.91], [5.689, 2.191, 20.722], [5.651, 0.442, 22.679], [5.676, 9.374, 15.232], [5.649, 7.447, 22.679], [1.68, 0.788, 18.462], [2.669, 2.228, 16.158], [2.22, 5.758, 17.128], [0.396, 3.943, 22.671], [9.528, 7.443, 21.198], [7.747, 1.609, 15.694], [0.647, 6.157, 14.518], [1.693, 3.76, 18.433], [3.354, 0.388, 17.302], [8.523, 0.245, 17.241], [6.945, 9.189, 22.305], [4.673, 9.046, 17.001], [3.164, 2.193, 20.919], [5.692, 9.188, 20.721], [9.526, 3.943, 21.197], [0.397, 0.442, 22.672], [7.067, 7.444, 18.602], [8.413, 9.192, 20.911], [7.165, 3.967, 18.823], [1.681, 7.549, 18.75], [4.275, 7.445, 21.209], [6.162, 0.254, 13.775], [8.093, 7.441, 22.728], [2.838, 3.943, 22.731], [7.392, 5.442, 16.521], [5.65, 3.945, 22.68], [4.316, 3.569, 18.932], [8.091, 3.943, 22.723], [1.688, 9.192, 22.304], [9.932, 1.957, 16.689], [0.396, 7.442, 22.672], [4.392, 7.704, 19.053], [9.649, 7.102, 19.16], [8.102, 5.777, 18.519], [4.453, 0.483, 18.947], [0.312, 2.316, 18.604], [0.439, 5.687, 20.715], [9.754, 4.045, 19.137], [1.689, 5.69, 22.303], [6.945, 5.693, 22.304], [9.864, 9.325, 17.159], [4.851, 0.732, 15.931], [7.011, 0.591, 18.54], [9.526, 0.444, 21.199], [3.161, 9.195, 20.919], [2.837, 0.443, 22.734], [3.162, 5.694, 20.917], [0.436, 2.191, 20.717], [8.092, 0.441, 22.726], [4.277, 0.444, 21.21], [7.116, 9.459, 16.527], [3.28, 7.502, 17.348], [0.707, 9.368, 18.536], [5.96, 9.028, 18.612], [4.278, 3.945, 21.208], [5.908, 4.469, 14.538], [5.809, 2.047, 14.747], [4.731, 5.631, 16.833], [0.438, 9.188, 20.717], [8.409, 2.192, 20.91], [1.69, 2.192, 22.303], [2.836, 7.443, 22.732], [3.317, 4.063, 17.242], [9.395, 5.797, 15.29], [8.021, 8.527, 12.652], [1.146, 0.678, 12.255], [8.094, 6.007, 13.373], [9.827, 5.641, 17.199], [6.931, 4.518, 12.774], [2.517, 6.156, 14.172], [3.4, 7.566, 15.181], [9.682, 0.548, 19.05], [5.557, 3.235, 16.627], [6.699, 0.954, 11.712], [4.033, 2.262, 13.815]]}, "structure_after_r2SCAN": {"cell_angstrom": [10.5, 10.5, 28.0], "elements": "O O Si O O O O O O O Si O O O Si Si O O Si Si O O Si Si O O Si O Si Si O Si Si Si Si Si O Si Si O Si O Si O O O O O Si O O O O O O Si O O O O O O O Si O O Si O O O O O O Hf Hf Hf O O O Hf O O O O O Hf O O O Hf Hf Hf O O O Hf O O O O O Hf O O O O O O O Hf O O O O Hf O Hf O O Hf Hf O O O Hf O O O O O Hf O Hf Hf Hf Hf O Hf O O O Hf O Hf Zr O O O O Zr Zr O O O Zr O", "tags": "101000101101001011110110100000111000111111111010111100001000001000010111221122212111221111121222212112122121221211111212211122222221111211122221111111111111", "positions_angstrom": [[8.508, 8.536, 10.172], [10.096, 2.97, 6.19], [1.225, 9.891, 11.441], [10.276, 7.886, 8.313], [8.275, 9.634, 7.67], [0.673, 5.413, 7.432], [8.178, 4.343, 10.654], [6.567, 9.819, 5.525], [1.608, 6.27, 9.73], [9.39, 1.621, 13.712], [7.968, 6.648, 6.539], [2.732, 9.323, 11.7], [10.433, 0.871, 7.735], [6.603, 4.826, 8.531], [7.361, 7.804, 13.699], [10.237, 1.318, 6.18], [8.546, 4.034, 14.271], [1.654, 9.6, 16.755], [8.705, 2.538, 14.883], [1.826, 5.127, 10.844], [8.426, 7.992, 5.683], [3.503, 0.965, 10.582], [5.514, 4.964, 15.849], [3.906, 7.888, 8.089], [2.42, 5.844, 12.153], [9.047, 0.356, 5.556], [1.273, 0.52, 8.566], [5.052, 3.951, 6.71], [8.095, 9.594, 6.057], [8.754, 8.41, 8.622], [6.635, 2.372, 10.053], [3.934, 9.846, 10.664], [3.111, 2.361, 9.806], [2.573, 0.771, 6.026], [4.541, 2.48, 7.16], [5.128, 10.182, 6.19], [5.483, 9.933, 11.031], [0.037, 1.974, 12.606], [8.907, 9.314, 11.52], [8.281, 7.8, 15.01], [6.691, 3.988, 9.921], [5.794, 7.93, 13.919], [2.318, 3.084, 14.307], [2.768, 3.796, 10.51], [2.584, 4.627, 14.759], [2.347, 10.496, 7.461], [6.625, 2.598, 12.793], [4.578, 6.407, 7.94], [9.664, 3.758, 10.258], [0.253, 4.711, 10.946], [5.758, 4.704, 11.047], [9.922, 2.444, 11.178], [7.896, 7.128, 8.108], [5.435, 1.147, 6.872], [3.135, 2.264, 6.364], [9.962, 4.317, 7.152], [8.511, 0.351, 11.285], [4.354, 2.448, 8.767], [2.32, 7.533, 7.85], [6.473, 6.124, 6.182], [8.878, 5.3, 6.429], [1.109, 0.936, 5.345], [3.901, 8.74, 9.476], [0.96, 6.769, 8.326], [9.624, 3.639, 8.599], [4.681, 8.892, 7.075], [5.628, 5.337, 7.333], [1.721, 1.996, 9.074], [3.78, 10.468, 5.266], [-0.036, 8.964, 11.876], [0.964, 3.051, 13.416], [1.047, 10.06, 9.824], [5.106, 6.01, 20.386], [6.361, 2.508, 21.967], [0.222, 6.07, 18.325], [5.476, 2.718, 18.399], [7.829, 6.012, 20.572], [5.107, 2.508, 20.385], [5.069, 0.759, 22.342], [4.988, 9.479, 14.916], [5.067, 7.764, 22.341], [1.111, 1.11, 18.12], [2.205, 2.52, 15.889], [1.774, 6.12, 16.783], [-0.186, 4.26, 22.334], [8.945, 7.76, 20.86], [7.284, 1.846, 15.33], [0.346, 6.517, 14.2], [1.134, 4.099, 18.075], [2.82, 0.704, 16.988], [7.928, 0.497, 16.866], [6.363, 9.506, 21.967], [4.135, 9.397, 16.813], [2.581, 2.511, 20.581], [5.109, 9.505, 20.384], [8.944, 4.26, 20.859], [-0.185, 0.759, 22.334], [6.536, 7.681, 18.247], [7.831, 9.509, 20.573], [6.605, 4.244, 18.516], [1.131, 7.894, 18.449], [3.693, 7.763, 20.872], [5.664, 0.364, 13.496], [7.51, 7.758, 22.39], [2.256, 4.26, 22.394], [6.967, 5.544, 16.185], [5.068, 4.262, 22.342], [3.789, 3.904, 18.624], [7.508, 4.26, 22.386], [1.106, 9.509, 21.967], [9.43, 2.337, 16.348], [-0.186, 7.76, 22.334], [3.868, 7.966, 18.759], [9.103, 7.384, 18.792], [7.596, 6.006, 18.145], [3.895, 0.892, 18.627], [-0.247, 2.64, 18.269], [-0.143, 6.004, 20.378], [9.184, 4.37, 18.799], [1.107, 6.008, 21.966], [6.362, 6.01, 21.967], [9.343, 9.668, 16.77], [4.211, 0.891, 15.488], [6.461, 0.849, 18.213], [8.944, 0.761, 20.861], [2.579, 9.512, 20.581], [2.255, 0.76, 22.396], [2.579, 6.012, 20.58], [-0.146, 2.508, 20.379], [7.51, 0.758, 22.389], [3.695, 0.761, 20.872], [6.517, 9.708, 16.193], [2.744, 7.882, 17.122], [0.133, 9.719, 18.194], [5.487, 9.29, 18.312], [3.695, 4.262, 20.87], [5.531, 4.591, 14.232], [5.311, 2.165, 14.404], [4.297, 5.838, 16.438], [-0.144, 9.505, 20.379], [7.827, 2.509, 20.573], [1.108, 2.509, 21.966], [2.253, 7.76, 22.394], [2.816, 4.372, 16.951], [9.091, 6.016, 14.93], [7.894, 8.91, 12.676], [1.029, 0.747, 12.288], [7.781, 6.32, 13.097], [9.402, 5.868, 16.839], [6.818, 4.597, 12.694], [2.252, 6.489, 14.024], [3.171, 8.045, 14.892], [9.111, 0.857, 18.691], [5.06, 3.388, 16.32], [6.645, 0.951, 11.56], [3.577, 2.563, 13.491]]}, "run_times": ["melt and quench of 2 cells with the learned potential PET-MAD, 64 runs (156 atoms): 1,876 to 5,556 s each on 4 vCPUs (AMD EPYC, Intel Xeon).", "r²SCAN relaxation, 128 runs (156 atoms): 100 to 693 s each on 16 vCPUs (AMD EPYC, Intel Xeon).", "HSE06 single point, 4 runs (156 atoms): 367 to 879 s each on 16 vCPUs (AMD EPYC, Intel Xeon)."]}